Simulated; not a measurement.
{"formula": "CsLiRuCl6", "space_group": "P312", "property": "relaxed structure and formation energy", "method": {"name": "r²SCAN+rVV10", "program": "dft"}, "notes": ["A learned potential took the relaxation's first steps, and DFT finished it. No distortion of lower symmetry was looked for, except any that an order of spins or orbitals brings, so the crystal may be unstable against one.", "The hull is built from a list of measured and predicted phases of these elements, in the same method. Most of those were relaxed by a learned potential and then loosely by DFT, which in a few left the potential's cell as it was.", "In our tests the cohesive energies of 22 transition metals missed by 0.4 eV per atom on average, and a compound carries its elements' errors in proportion.", "The formation energy is relative to bcc Cs, bcc Li, hcp Ru and Cl₂ molecules.", "Our list of phases has no other structure of this formula, so none was compared.", "Without a U, the gap in r²SCAN+rVV10 of a compound with moments on an open d shell can be several times too narrow.", "The calculation leaves out spin–orbit coupling, which is strong on Ru, and can change or remove the moments, and with them the order and any gap.", "r²SCAN+rVV10 can choose the wrong magnetic order, or give one to a crystal that really has none."], "caution": "Some of these results are doubtful; see the notes after them.", "structure": {"cell": {"a": 6.293, "c": 7.744}, "sites": [["Cs", "1a", 0, 0, 0], ["Li", "1d", "1/3", "2/3", 0.5], ["Ru", "1f", "2/3", "1/3", 0.5], ["Cl", "6l", 0.3757, 0.0206, 0.6749]], "relaxed_in": "r²SCAN+rVV10", "before_relaxation": {"source": "a calculated one from the Alexandria database", "space_group": "P312", "cell": {"a": 6.484, "c": 7.81}, "sites": [["Cs", "1a", 0, 0, 0], ["Li", "1d", "1/3", "2/3", 0.5], ["Ru", "1f", "2/3", "1/3", 0.5], ["Cl", "6l", 0.3816, 0.0262, 0.6737]]}}, "values": {"formation_energy_eV_per_atom": -1.436, "energy_above_hull_meV_per_atom": 68, "cohesive_energy_eV_per_atom": 3.32, "band_gap_eV": 0.4, "gap_is_direct": false, "least_direct_gap_eV": 0.44, "density_g_per_cm3": 2.84, "volume_Å3_per_atom": 29.51, "magnetic_order": "ferromagnetic", "kind_of_order_is_decided_in_this_method": false, "net_moment_μB_per_formula_unit": 2.0, "dimensions_of_bonding": 3, "is_polar": false, "nearest_neighbours_Å": {"Ru–Cl": 2.34, "Li–Cl": 2.5, "Cs–Cl": 3.41}, "neighbours": {"Cs": "6 Cl at 3.41 Å", "Li": "6 Cl at 2.50 Å [LiCl₆ octahedron, angles 79 to 95°]", "Ru": "6 Cl at 2.34 Å [RuCl₆ octahedron, angles 86 to 95°]", "Cl": "1 Ru at 2.34 Å, 1 Li at 2.50 Å and 1 Cs at 3.41 Å"}, "shortest_distances_of_other_pairs_Å": {"Li–Ru": 3.63}, "lowest_mixture_of_other_formulas": [{"formula": "Cs2RuCl6", "space_group": "Fm-3m", "share_of_atoms": 0.5, "formation_energy_eV_per_atom": -1.617, "structure_is_by_analogy": true}, {"formula": "Li2RuCl6", "space_group": "P-31c", "share_of_atoms": 0.5, "formation_energy_eV_per_atom": -1.391, "structure_is_by_analogy": true}], "energy_above_that_mixture_meV_per_atom": 68}, "notes_on_the_results": {"notes": ["Another state ties with parallel spins, which are shown by convention.", "Through its 6 Cl, Li shares edges with 3 Ru. Through its 6 Cl, Ru shares edges with 3 Li. That count leaves out Cs.", "The magnetic order is undecided, since the lowest states are too close to rank with confidence.", "The band gap is indirect, from a point near k = (0.33, 0.33, 0.48) to M. Both edges of the gap belong to the minority spin. The least direct gap within one spin lies at a point near k = (0.33, 0.33, 0.33). Here k is in the reciprocal axes of the conventional cell."], "on_the_method": {"known_error": "On compounds with a large volume per atom in our tests, it missed measured formation enthalpies by 0.06 eV per atom and volumes by 1.7% on average. Its competing phases and elements may have used any of our builds. Put on one zero, their energies agreed within 0.13 meV per atom in nine of ten, but about one magnetic run in fifty ended in another state."}}, "run_times": {"relaxation_and_ground_state": ["The learned potential PET-MAD, first guess at the structure, which DFT may not use (9 atoms): 11 s on 4 vCPUs (Intel Xeon).", "r²SCAN+rVV10 single point, 5 runs: from 8 s (9 atoms, 4×4×4 k-mesh, light settings) to 18 s (18 atoms, 32 k-points, spin-polarised, light settings) on 4 vCPUs, summing to 57 s.", "r²SCAN+rVV10 single point, 5 runs (spin-polarised): from 9 s (9 atoms, 192 k-points) to 15 s (18 atoms, 32 k-points, light settings) on 16 vCPUs (Intel Xeon), summing to 65 s.", "r²SCAN+rVV10 relaxation (9 atoms, 81 k-points, spin-polarised, 5 steps): 11 s on 16 vCPUs (Intel Xeon).", "r²SCAN+rVV10 single point with band energies, 2 runs (9 atoms, 192 k-points, spin-polarised): 14 s (bands at 30 k-points) and 24 s (bands at 89 k-points) on 16 vCPUs (Intel Xeon).", "Together these used 35 vCPU-minutes."]}}